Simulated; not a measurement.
{"molecule": "Ta(NEt2)", "what": "How (diethylamido)tantalum ionises, takes up an electron and breaks into ions, in the gas", "formula": "C4H10NTa", "ligands": {"NEt2": "diethylamido"}, "about": "Each species is calculated as one molecule in vacuum, in its lowest form found. Molecules are chosen to fill series, and some have never been made.", "series": ["The ions of M(NEt2), in the gas", "The ions of TaX, in the gas", "The ions of TaClₙ(NEt2), in the gas", "The ions of Ta(NEt2)ₙ, in the gas", "Ions by the loss of NEt2 from M(NEt2), in the gas", "Ions by the loss of X from TaX, in the gas", "Ions by the loss of NEt2 from TaClₙ(NEt2), in the gas", "Ions by the loss of NEt2 from Ta(NEt2)ₙ, in the gas"], "method": {"program": "PySCF 2.15.1, with density fitting. Our own code converges most of its orbitals, by direct minimisation, moves the atoms, and does some of its sums in a faster order.", "structures": "Relaxed in ωB97X-D3(BJ) and def2-TZVP (def2-SVP on C and H past 12 atoms), with core potentials beyond Kr, and with diffuse s and p functions for an anion. Differences of its forces gave the harmonic vibrations. Hirshfeld's charges and spins rest on spherical, spin-restricted Hartree–Fock atoms in their ground configurations, with fractional fillings.", "search": "A neutral's shapes, conformers and spins were searched with the learned potential OrbMol-v2, and then with DFT. Each ion was relaxed in its likely spins, first in def2-SVP, from the neutral's structure, from forms that the potential proposed and, with up to 8 atoms, from stretched and bent ones. It's the lowest form that any start reached, even if its bonds changed. Other isomers weren't searched for, and may lie lower.", "energies": "Differences of single points on those structures, with all electrons and scalar relativity (X2C), in x2c-TZVPPall with diffuse s, p and d functions (on H, x2c-TZVPall with a diffuse s). Each electronic state is the lowest found in ωB97X-D3(BJ), and the other methods start from it. Open shells are unrestricted, and so is a singlet where that was found to lower it. The main method is ωB97M-V, whose VV10 term is added after convergence, and B2GP-PLYP is a double hybrid. Each species has the spin that is lowest in ωB97M-V, unless all three other functionals put another lower. PBE0, and r²SCAN more so, tend to spread a hole or an extra electron too widely, which makes such ions too stable. An anion counts only if it holds its electron, in ωB97M-V and at its own structure, since the energy of one that doesn't depends on the basis.", "CCSD(T)": "On BHandHLYP's determinant of the same state, in x2c-QZVPPall with diffuse s to f functions (on H, x2c-TZVPPall with diffuse s and p). The empty orbitals are cut to the natural ones with fillings over about 10⁻⁴, and MP2 adds the rest. The valence is correlated, with the outer core of groups 1 to 12 and the filled d shell of groups 13 and 14. It isn't extrapolated to a complete basis.", "shared_terms": "Every method's value includes the same spin–orbit shift, from two-component X2C with Boettger's screening, in a split-valence basis, with 30% exact and 70% non-collinear Slater exchange, whose spin part is scaled where a transition metal's spin would otherwise change. In tests that scaling itself lowered a state by up to 0.14 eV (2% of an ionisation energy), and which states had it isn't recorded. The shift can also miss much of a degenerate level's lowering, which matters most in small radicals of heavy metals. Adiabatic values and thresholds are for 0 K, with the same unscaled zero-point energies. Vertical ones have none. An affinity is positive where the anion lies below the neutral.", "neutrals_whose_search_was_refined_in_PBE0-D3(BJ)_in_dft": ["NEt2"]}, "checks_against_measurements": ["On 24 measured vertical ionisation energies of transition metals' compounds (d⁰ and d¹⁰ halides and oxides, metallocenes and two carbonyls), ωB97M-V is off by a mean of 0.22 eV (2.3%), which passes the limit of 5% that was set beforehand, as do its trends. It had no case like this one, so this counts as unchecked.", "On 23 measured adiabatic ionisation energies of transition metals' compounds (small oxides, carbonyls, Cp compounds and three monofluorides), ωB97M-V is off by a mean of 0.22 eV (2.9%), which passes the limit of 5% that was set beforehand, as do its trends. It had no case like this one, so this counts as unchecked.", "On 36 measured adiabatic electron affinities of transition metals' compounds (mostly oxides and carbonyls, with only two halides), ωB97M-V is off by a mean of 0.20 eV (9.8%), which passes the limit of 12% that was set beforehand, as do its trends. It had no case like this one, so this counts as unchecked.", "On 14 measured vertical detachment energies (two thirds of them of metal halides' closed-shell anions), ωB97M-V is off by a mean of 0.13 eV (2.7%), but that is too few to judge. It gave no value for 1 more. Its mean signed error is -2.0%, and its largest is 0.22 eV. Its differences between related molecules are 17% off, and 5 of the 5 that are clearly not zero have the right sign. The other methods' mean errors are PBE0-D3(BJ) 11.1% on 14, r²SCAN-D4 15.0% on 14, B2GP-PLYP-D3(BJ) 5.4% on 14, CCSD(T) 1.2% on 14.", "On 16 measured thresholds of dissociative ionisation (of halomethanes, three hydrides and three carbonyls), ωB97M-V is off by a mean of 0.25 eV (2.1%), which passes the limit of 3% that was set beforehand, as do its trends. It had no case like this one, so this counts as unchecked.", "Vertical affinities and the other thresholds have no check of their own."], "check_of_the_search": "120 of these molecules, of up to 25 atoms, were drawn at random and calculated again from other starts, with twice the search. Of 63 main-group ones, 59 kept their ionisation energies and adiabatic affinity within 0.05 eV (about 0.5% of an ionisation energy), and in 1 a value changed by over 0.2 eV or only one search found the ion. Of 57 with a transition metal, 54 kept their ionisation energies and adiabatic affinity within 0.05 eV (about 0.5% of an ionisation energy), and in none a value changed by over 0.2 eV or only one search found the ion.", "check_in_a_second_code": "Psi4 1.11 repeated ωB97M-V's single points for 56 small molecules drawn at random, from its own first guess and with no search for the electronic state. Of 99 adiabatic ionisation energies and affinities, 88 agree within 0.02 eV (about 0.2% of an ionisation energy, or 1% of an affinity), and 9 differ by over 0.1 eV. In 8 of those Psi4's total energies are the higher, as they would be if it stopped in a higher state. The median difference is 0.3 meV. ", "doubts": ["One determinant may give only part of the spin–orbit lowering of the free Ta, so thresholds that produce it may be too high.", "One determinant may give only part of the spin–orbit lowering of the free Ta⁺, so thresholds that produce it may be too high.", "One determinant may give only part of the spin–orbit lowering of the free Ta⁻, so thresholds that produce it may be too high.", "Some of these results are doubtful; see the notes after them."], "ionisation": {"vertical_ionisation_energy": {"eV": {"ωB97M-V": 6.62, "PBE0-D3(BJ)": 6.3, "r²SCAN-D4": 6.33, "B2GP-PLYP-D3(BJ)": 6.44, "CCSD(T)": 6.58}, "agreement": "They agree on its sign, and span 0.32 eV (5% of ωB97M-V's).", "of_which_eV": {"spin–orbit": 0.21}}, "adiabatic_ionisation_energy": {"the_ion_is": "rearranged", "eV": {"ωB97M-V": 6.45, "PBE0-D3(BJ)": 6.11, "r²SCAN-D4": 6.13, "B2GP-PLYP-D3(BJ)": 6.27, "CCSD(T)": 6.43}, "agreement": "They agree on its sign, and span 0.34 eV (5% of ωB97M-V's).", "of_which_eV": {"zero-point": 0.0, "spin–orbit": 0.24}}, "the_ion's_relaxation_from_the_neutral's_structure_in_ωB97M-V_eV": -0.21, "the_orbital_that_is_emptied_in_ωB97M-V": {"percent_on": {"Ta 6s": 81, "Ta 5d": 15}, "rms_radius_Å": 1.9, "without_that_electron_it_is_a": "quartet"}, "notes": ["Ta(NEt2)⁺ has 1 new Ta–H contact at a bonding distance (2.31 Å).", "A spectrum is unlikely to show the adiabatic value, since that form is so unlike the neutral, and a barrier may lie between them."]}, "attachment": {"vertical_electron_affinity": {"eV": {"ωB97M-V": 0.08, "PBE0-D3(BJ)": 0.21, "r²SCAN-D4": 0.17, "B2GP-PLYP-D3(BJ)": 0.02, "CCSD(T)": 0.2}, "agreement": "They leave its sign open, as one is within 0.05 eV of zero, and span 0.19 eV (238% of ωB97M-V's).", "of_which_eV": {"spin–orbit": -0.23}}, "adiabatic_electron_affinity": {"eV": {"ωB97M-V": 0.18, "PBE0-D3(BJ)": 0.28, "r²SCAN-D4": 0.22, "B2GP-PLYP-D3(BJ)": 0.1, "CCSD(T)": 0.29}, "agreement": "They agree on its sign, and span 0.19 eV (106% of ωB97M-V's).", "of_which_eV": {"zero-point": 0.05, "spin–orbit": -0.24}}, "anion's_vertical_detachment_energy": {"eV": {"ωB97M-V": 0.25, "PBE0-D3(BJ)": 0.36, "r²SCAN-D4": 0.3, "B2GP-PLYP-D3(BJ)": 0.18, "CCSD(T)": 0.35}, "agreement": "They agree on its sign, and span 0.18 eV (72% of ωB97M-V's).", "of_which_eV": {"spin–orbit": -0.24}}, "the_ion's_relaxation_from_the_neutral's_structure_in_ωB97M-V_eV": -0.06, "the_extra_electron's_orbital_in_the_relaxed_anion_in_ωB97M-V": {"percent_on": {"Ta 5d": 98}, "rms_radius_Å": 1.5, "without_that_electron_it_is_a": "triplet"}}, "breaking": {"a_threshold_is": "The least energy that an electron has to bring, for two parts at rest in their lowest forms. An ion can appear later than that, since no barrier or rate of breaking is calculated, and attachment happens only at the molecule's resonances, which aren't calculated either. A negative threshold means that the step gives out energy. To break a bond into neutrals or an ion pair, an electron usually has to excite the molecule first, which can take several eV more than the energy given. Only the breaks that are listed were calculated, and another, such as one within a ligand or the loss of H2 or HX, may need less.", "breaks": [{"parts": [{"species": "Ta", "name": "tantalum atom", "spins": {"Ta": "quartet", "Ta⁺": "quintet", "Ta⁻": "quintet"}, "in_ωB97M-V_eV": {"adiabatic ionisation energy": 7.71, "adiabatic electron affinity": -0.22}}, {"species": "NEt2", "name": "diethylaminyl radical", "spins": {"NEt2": "doublet", "NEt2⁺": "singlet", "NEt2⁻": "singlet"}, "in_ωB97M-V_eV": {"adiabatic ionisation energy, to NEt2⁺ (rearranged)": 5.09, "adiabatic electron affinity": 0.66}, "notes": ["NEt2⁺ has 1 stretched or broken C–H bond (1.97 Å) and 1 new N–H contact at a bonding distance (1.02 Å).", "In the search's def2-SVP, the lowest form with the neutral's bonds is a triplet 3.6 eV higher, which may not be a minimum."]}], "thresholds": [{"bond dissociation energy at 0 K": "Ta(NEt2) → Ta + NEt2", "eV": {"ωB97M-V": 3.35, "PBE0-D3(BJ)": 3.53, "r²SCAN-D4": 3.65, "B2GP-PLYP-D3(BJ)": 3.59, "CCSD(T)": 3.53}, "agreement": "They agree on its sign, and span 0.30 eV (9% of ωB97M-V's).", "of_which_eV": {"zero-point": -0.11, "spin–orbit": -0.1}}, {"dissociative ionisation": "e⁻ + Ta(NEt2) → Ta⁺ + NEt2 + 2 e⁻", "eV": {"ωB97M-V": 11.07, "PBE0-D3(BJ)": 10.92, "r²SCAN-D4": 10.9, "B2GP-PLYP-D3(BJ)": 11.21, "CCSD(T)": 11.17}, "agreement": "They agree on its sign, and span 0.31 eV (3% of ωB97M-V's).", "of_which_eV": {"zero-point": -0.11, "spin–orbit": 0.11}, "dissociation_energy_of_Ta(NEt2)⁺_into_these_in_ωB97M-V_eV": 4.62}, {"dissociative ionisation": "e⁻ + Ta(NEt2) → Ta + NEt2⁺ (rearranged) + 2 e⁻", "eV": {"ωB97M-V": 8.45, "PBE0-D3(BJ)": 8.69, "r²SCAN-D4": 8.91, "B2GP-PLYP-D3(BJ)": 8.65, "CCSD(T)": 8.65}, "agreement": "They agree on its sign, and span 0.46 eV (5% of ωB97M-V's).", "of_which_eV": {"zero-point": 0.02, "spin–orbit": -0.1}, "dissociation_energy_of_Ta(NEt2)⁺_into_these_in_ωB97M-V_eV": 2.0}, {"dissociative attachment": "e⁻ + Ta(NEt2) → Ta⁻ + NEt2", "eV": {"ωB97M-V": 3.58, "PBE0-D3(BJ)": 3.38, "r²SCAN-D4": 3.43, "B2GP-PLYP-D3(BJ)": 3.8, "CCSD(T)": 3.55}, "agreement": "They agree on its sign, and span 0.42 eV (12% of ωB97M-V's).", "of_which_eV": {"zero-point": -0.11, "spin–orbit": 0.21}, "dissociation_energy_of_Ta(NEt2)⁻_into_these_in_ωB97M-V_eV": 3.76}, {"dissociative attachment": "e⁻ + Ta(NEt2) → Ta + NEt2⁻", "eV": {"ωB97M-V": 2.69, "PBE0-D3(BJ)": 2.95, "r²SCAN-D4": 3.05, "B2GP-PLYP-D3(BJ)": 2.92, "CCSD(T)": 2.8}, "agreement": "They agree on its sign, and span 0.36 eV (13% of ωB97M-V's).", "of_which_eV": {"zero-point": -0.19, "spin–orbit": -0.1}, "dissociation_energy_of_Ta(NEt2)⁻_into_these_in_ωB97M-V_eV": 2.87}, {"ion pair": "e⁻ + Ta(NEt2) → Ta⁻ + NEt2⁺ (rearranged) + e⁻", "eV": {"ωB97M-V": 8.67, "PBE0-D3(BJ)": 8.55, "r²SCAN-D4": 8.69, "B2GP-PLYP-D3(BJ)": 8.86, "CCSD(T)": 8.67}, "agreement": "They agree on its sign, and span 0.31 eV (4% of ωB97M-V's).", "of_which_eV": {"zero-point": 0.02, "spin–orbit": 0.21}}]}], "notes": ["In ωB97M-V the lowest dissociative ionisation here is e⁻ + Ta(NEt2) → Ta + NEt2⁺ (rearranged) + 2 e⁻, at 8.45 eV. It's the lowest in the other methods too.", "Of the thresholds given, the lowest whose ion keeps its own bonds is e⁻ + Ta(NEt2) → Ta⁺ + NEt2 + 2 e⁻, at 11.07 eV.", "In ωB97M-V the lowest dissociative attachment here is e⁻ + Ta(NEt2) → Ta + NEt2⁻, at 2.69 eV. It's the lowest in the other methods too."]}, "structures": [{"species": "Ta(NEt2)", "spin": "triplet", "⟨S²⟩_in_ωB97M-V": 2.04, "spins_relaxed": ["singlet", "triplet", "quintet"], "electronic_energies_of_other_low_spins_over_this_one_eV": {"singlet": {"ωB97M-V": 0.34, "PBE0-D3(BJ)": 0.33, "r²SCAN-D4": 0.28, "B2GP-PLYP-D3(BJ)": 0.36, "note": "This is a mixture of spins (⟨S²⟩ is 1.05 in ωB97M-V), so the pure singlet's gap may differ much. It's probably about twice as large."}, "quintet": {"ωB97M-V": 0.55, "PBE0-D3(BJ)": 0.15, "r²SCAN-D4": 0.17, "B2GP-PLYP-D3(BJ)": 0.47}}, "starts_relaxed": {"by the learned potential": 74, "by DFT": 6}, "in_ωB97X-D3(BJ)": {"parts": [{"part": "Ta", "count": 1, "Hirshfeld_charge_e": 0.07, "Hirshfeld_spin": 1.94}, {"part": "NEt2", "count": 1, "distances_Å": {"Ta–N": 1.93}, "Hirshfeld_charge_e": -0.07, "Hirshfeld_spin": 0.06}], "zero_point_energy_eV": 3.791, "atoms_Å": "Ta 0.000 0.000 0.000; C -1.442 3.694 -0.793; C -0.432 2.934 0.064; N -0.902 1.627 0.515; C -2.085 1.605 1.371; C -1.906 2.341 2.697; H -1.757 3.082 -1.652; H -2.342 3.968 -0.220; H -0.996 4.626 -1.174; H -0.126 3.551 0.929; H 0.488 2.762 -0.523; H -2.958 2.009 0.826; H -2.320 0.544 1.571; H -1.760 3.422 2.549; H -2.798 2.211 3.330; H -1.033 1.948 3.241"}}, {"species": "Ta(NEt2)⁺", "spin": "quartet", "⟨S²⟩_in_ωB97M-V": 3.77, "spins_relaxed": ["doublet", "quartet"], "electronic_energies_of_other_low_spins_over_this_one_eV": {"doublet": {"ωB97M-V": 0.05, "PBE0-D3(BJ)": 0.29, "r²SCAN-D4": 0.23, "B2GP-PLYP-D3(BJ)": 0.15, "note": "This is a mixture of spins (⟨S²⟩ is 1.15 in ωB97M-V), so the pure doublet's gap may differ much."}}, "starts_relaxed": {"by the learned potential": 36, "by DFT": 6}, "in_ωB97X-D3(BJ)": {"parts": [{"part": "Ta", "count": 1, "Hirshfeld_charge_e": 0.72, "Hirshfeld_spin": 2.89}, {"part": "NEt2", "count": 1, "distances_Å": {"Ta–N": 1.872}, "Hirshfeld_charge_e": 0.28, "Hirshfeld_spin": 0.11}], "zero_point_energy_eV": 3.792, "atoms_Å": "Ta 0.000 0.000 0.000; C 1.206 2.949 -1.226; C -0.037 3.102 -0.367; N -0.501 1.800 0.106; C -1.744 1.711 0.889; C -1.688 2.402 2.243; H 2.032 2.494 -0.654; H 1.002 2.334 -2.118; H 1.552 3.932 -1.575; H -0.858 3.572 -0.935; H 0.169 3.742 0.506; H -2.591 2.055 0.272; H -1.959 0.614 1.057; H -1.589 3.490 2.121; H -2.614 2.212 2.806; H -0.836 2.039 2.837"}}, {"species": "Ta(NEt2)⁻", "spin": "quartet", "⟨S²⟩_in_ωB97M-V": 3.8, "spins_relaxed": ["doublet", "quartet", "sextet"], "starts_relaxed": {"by the learned potential": 40, "by DFT": 7}, "in_ωB97X-D3(BJ)": {"parts": [{"part": "Ta", "count": 1, "Hirshfeld_charge_e": -0.61, "Hirshfeld_spin": 2.89}, {"part": "NEt2", "count": 1, "distances_Å": {"Ta–N": 2.014}, "Hirshfeld_charge_e": -0.38, "Hirshfeld_spin": 0.1}], "zero_point_energy_eV": 3.745, "atoms_Å": "Ta 0.000 0.000 0.000; C -1.445 3.747 -0.816; C -0.469 2.993 0.096; N -0.937 1.699 0.540; C -2.107 1.677 1.389; C -1.918 2.347 2.755; H -1.711 3.118 -1.681; H -2.377 4.012 -0.290; H -0.994 4.685 -1.188; H -0.192 3.650 0.948; H 0.470 2.816 -0.462; H -2.993 2.124 0.888; H -2.362 0.612 1.551; H -1.730 3.430 2.659; H -2.817 2.220 3.385; H -1.057 1.898 3.277"}}], "notes_on_the_results": {"doubts": ["In the reference determinant of B2GP-PLYP-D3(BJ), Ta(NEt2) is a mixture of spins (⟨S²⟩ is 2.19, against 2.00 for a pure triplet), which makes B2GP-PLYP-D3(BJ) less sure.", "The doublet of Ta(NEt2)⁺ lies too close to its quartet to be sure of its spin.", "The lowest state of Ta(NEt2)⁺ at the neutral's structure differs from the neutral's by more than one electron's orbital, so a spectrum's first strong band may be another's.", "In the reference determinant of B2GP-PLYP-D3(BJ), Ta(NEt2) at the anion's structure is a mixture of spins (⟨S²⟩ is 2.22, against 2.00 for a pure triplet), which makes B2GP-PLYP-D3(BJ) less sure."]}, "run_times": ["search over shapes, conformers and spins, with the learned potential OrbMol-v2 (16 atoms): 46 s on 4 vCPUs (Intel Xeon).", "ωB97X-D3(BJ) relaxations of a neutral species, with its vibrations, and its single points in four functionals and with spin–orbit coupling, and its ions at that structure, its Hartree–Fock orbitals and its dipole in small fields, in PySCF (16 atoms): 3,084 s on 8 vCPUs (AMD EPYC).", "CCSD(T) in a quadruple-zeta basis, in PySCF, 6 runs (16 atoms): 3,153 to 8,124 s each on 16 vCPUs (AMD EPYC, Intel Xeon).", "search over the ions' shapes, conformers and spins, with the learned potential OrbMol-v2, 2 runs (15 to 16 atoms): 57 to 168 s each on 4 vCPUs (AMD EPYC).", "ωB97X-D3(BJ) relaxations of a cation, with its vibrations, and its single points in four functionals and with spin–orbit coupling, in PySCF (16 atoms): 1,378 s on 8 vCPUs (AMD EPYC).", "ωB97X-D3(BJ) relaxations of an anion, with its vibrations, and its single points in four functionals and with spin–orbit coupling, in PySCF (16 atoms): 1,144 s on 8 vCPUs (AMD EPYC).", "ωB97X-D3(BJ) relaxations of a neutral species, with its vibrations, and its single points in four functionals and with spin–orbit coupling, and its ions at that structure, its Hartree–Fock orbitals and its dipole in small fields, in PySCF, 2 runs (1 to 15 atoms): 184 to 705 s each on 4 vCPUs (AMD EPYC).", "CCSD(T) in a quadruple-zeta basis, in PySCF, 3 runs (1 atoms): 41 to 70 s each on 4 vCPUs (AMD EPYC).", "ωB97X-D3(BJ) relaxations of a cation, with its vibrations, and its single points in four functionals and with spin–orbit coupling, in PySCF, 2 runs (1 to 15 atoms): 76 to 371 s each on 4 vCPUs (AMD EPYC).", "ωB97X-D3(BJ) relaxations of an anion, with its vibrations, and its single points in four functionals and with spin–orbit coupling, in PySCF, 2 runs (1 to 15 atoms): 102 to 432 s each on 4 vCPUs (AMD EPYC).", "CCSD(T) in a quadruple-zeta basis, in PySCF, 6 runs (15 atoms): 184 to 854 s each on 8 vCPUs (AMD EPYC, Intel Xeon)."]}